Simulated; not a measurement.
{"formula": "TaNb6Zn", "space_group": "Amm2", "property": "optical response and colour of a metal", "method": {"name": "r²SCAN", "program": "dft", "known_error": "In our tests on 21 metals, its reflectance near 633 nm missed the measured one by 4 percentage points in the median, but by 19 to 28 in copper, TiN and AuAl₂, and in an earlier test by 38 in VN."}, "notes": ["The spectrum is that of independent particles, without local fields or spin–orbit coupling. The free electrons' damping isn't calculated, but taken as 0.1 eV. The transitions between bands are smeared by 0.1 eV, and their lifetimes, which would smooth peaks and dips, are left out.", "A reflectance is a flat surface's at normal incidence, and the colour is that of its mirror reflection in daylight. They and ε are means over polarisations. The film is free-standing and has that mean ε, and the sunlight is AM1.5G. The sphere is far smaller than the wavelength, and a value for a range is a mean over photon energy.", "The lowest plasmon is taken as the first energy at which ε₁ rises through zero with an ε₂ under 2, or under 5 if that zero is sharp. The strongest peak of energy loss can lie far higher. Over 8 eV ε₁ often grazes zero, so the plasmon can be many eV wide, and another zero could have counted. Its energy hasn't been tested against measurement."], "structure": {"cell": {"a": 3.363, "b": 9.161, "c": 9.152}, "sites": [["Ta", "2a", 0, 0, 0], ["Nb", "2a", 0, 0, 0.4973], ["Nb", "2b", 0.5, 0, 0.2479], ["Nb", "4d", 0, 0.2476, 0.2482], ["Nb", "4e", 0.5, 0.2494, 0.498], ["Zn", "2b", 0.5, 0, 0.7496]], "relaxed_in": "r²SCAN", "starting_structure": "a calculated one from the Alexandria database"}, "values": {"unscreened_plasma_energy_of_free_electrons_eV": 5.35, "least_unscreened_plasma_energy_over_polarisations_eV": 4.9, "polarisation_of_plasmon_and_onset": "along a", "lowest_plasmon_eV": 20.79, "interband_onset_eV": null, "reflectance_percent": {"450 nm": 57, "550 nm": 65, "633 nm": 67, "650 nm": 67}, "permittivity_at_633_nm": {"ε1": -11, "ε2": 29}, "interband_ε2": {"0.5 eV": 100, "0.75 eV": 75, "1 eV": 54, "1.25 eV": 43, "1.5 eV": 36, "2 eV": 28, "3 eV": 16, "5 eV": 15}, "plasmonic_quality_−ε1/ε2_at_633_nm": 0.38, "colour_CIELAB": {"L*": 84, "a*": 0, "b*": 6, "C*": 6}, "sunlight_absorbed_by_an_opaque_piece_percent": 32, "daylight_through_a_10_nm_film_percent": 17, "width_of_hyperbolic_range_eV": 0.0, "absorption_of_a_small_sphere_in_water_um2_per_um3": {"400 to 700 nm": 13, "700 to 1350 nm": 3.3}, "mean_interband_ε2_from_800_to_2500_nm": 59}, "ground_state": {"method": "r²SCAN", "program": "dft", "energy_above_hull_meV_per_atom": 53, "magnetic_order": "none"}, "notes_on_the_results": {"notes": ["The free electrons' plasma energy is 5.35 eV (6.1 along a, 4.9 along b and 4.9 along c). The plasmon is given for light polarised along a, where the crystal conducts best. That polarisation's ε₁ first rises through zero at 3.79 eV, but with an ε₂ of 14 that is too damped to count as a plasmon. The lowest zero that is sharp, or has little loss, is the plasmon at 20.79 eV.", "For light polarised along a, the ε₂ of the transitions between bands is already over 1 at 0.3 eV, the lowest energy that is looked at, so no onset is given. A clear window, in which it stays under 1 just above the plasmon, is looked for only where the plasmon lies under 5 eV.", "The absorption of a small sphere of it in water has no strong, clear peak between 0.5 and 5 eV, but rises to 35 μm² per μm³ by 5 eV. The sphere's plasmon needs ε₁ near −3.5 and a small ε₂.", "From 3.79 eV to 3.99 eV, ε₁ is negative for one polarisation and positive for another. But to count as hyperbolic it has to be larger in size than ε₂ in both, and no such range is 0.05 eV wide. Within that stretch it comes nearest at 3.92 eV, where ε is 0.47 + 15i along a, −1.2 + 15i along b and −1.6 + 15i along c."]}, "run_times": {"this_property": ["r²SCAN single point with independent-particle optics (8 atoms, 400 k-points, 200-point k-mesh for the optics, 131 bands, k·p interpolation between the k-points): 2.7 min on 4 vCPUs (Intel Xeon)."]}}